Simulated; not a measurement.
{"formula": "K4NaHg3F12", "space_group": "Im-3m", "property": "magnetic ground state among collinear orders", "method": {"name": "r²SCAN", "program": "dft", "known_error": "On oxides and halides that come out as metals without a U in our tests, it told rightly whether a magnet has a net moment or is an antiferromagnet in 25 of 44, and gave moments to 32 of 38 that have no magnetic order. Its competing phases and elements may have used any of our builds. Put on one zero, their energies agreed within 0.13 meV per atom in nine of ten, but about one magnetic run in fifty ended in another state."}, "notes": ["The moments are spins alone, and a site's is that within a sphere whose radius is about 0.4 of its atom's shortest bond.", "A label such as F1 counts that element's sites, in the structure's order.", "The values with spin–orbit coupling rest on a further run, with no atom moved and the spins started along c. All the others leave it out.", "Without a U, r²SCAN can turn an insulating oxide or halide with moments into a metal.", "r²SCAN can give a metal moments that are too large, or that the real one lacks, and can choose the wrong order."], "values": {"magnetic_order": "ferromagnetic", "kind_of_order_is_decided_in_this_method": true, "net_moment_μB_per_formula_unit": 0.99, "magnetisation_T": 0.033, "site_moments_μB": {"Hg": 0.12, "F1": 0.06, "F2": 0.05}, "spin_polarisation_at_fermi_level_percent": -84, "with_spin_orbit": {"net_spin_moment_μB_per_formula_unit": 0.26}, "without_it_on_the_same_k_points": {"net_spin_moment_μB_per_formula_unit": 0.93}}, "structure": {"cell": {"a": 8.882}, "sites": [["K", "8c", 0.25, 0.25, 0.25], ["Na", "2a", 0, 0, 0], ["Hg", "6b", 0, 0.5, 0.5], ["F", "12d", 0.25, 0, 0.5], ["F", "12e", 0.2546, 0, 0]], "relaxed_in": "r²SCAN", "starting_structure": "a calculated one from the Alexandria database"}, "ground_state": {"method": "r²SCAN", "program": "dft", "energy_above_hull_meV_per_atom": 36}, "notes_on_the_results": {"notes": ["The polarisation is averaged over about 0.1 eV, and is negative since it favours the minority spin.", "The pairs that F bridges at over 140° are Hg–F–Hg at 4.44 Å (180°).", "This is the lowest state found from five collinear starts. With the full k-points, and relaxed only where that promised a gain, the best other state, which has no moments, lies 10.5 meV per Hg higher.", "The ground state's Fermi level lies about 0.3 eV below a gap of about 2.2 eV, with 1 hole between them for every 20 atoms. A functional without exact exchange, or a high symmetry, can spread out a carrier that the real crystal traps. The majority spin has a gap of 2.54 eV, with the Fermi level within 0.05 eV of its lower edge.", "Spin–orbit coupling takes the ground state's density of states at the Fermi level from 0.26 to 0.43 per eV per atom."]}}